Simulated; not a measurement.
{"formula": "Y3BiO7", "space_group": "Cmcm", "property": "large polarons", "method": {"name": "r²SCAN, by Fröhlich's model and Feynman's solution of it, from the band masses, the Born charges and the vibrations at Γ", "program": "dft", "known_error": "In our tests on six simple semiconductors and halides, the electrons' coupling lay within 20% of the value that follows from measurements in five (listed by Devreese, arXiv:cond-mat/0004497) and was half of it in CuCl (whose measured phonon we took from memory), and holes, edges of d or f bands and compounds of Pb, Bi or Po weren't tested."}, "notes": ["Spin–orbit coupling is left out. Where an edge is made of the levels of Bi, other than s levels, it can change that carrier's mass severalfold, and the other values change with the mass.", "Masses are in electron masses, at the polar phonons' energy from each band edge, and α is the Fröhlich coupling. The model leaves out short-range forces, which can trap a carrier whatever its α.", "Here k is in the reciprocal vectors of the cell that is given.", "The remaining notes are on the crystal's structure and ground state.", "The gap in r²SCAN is typically 20 to 30% too narrow, by our tests."], "caution": "The crystal's structure or ground state is in some doubt; see the notes after the results.", "values": {"electron_frohlich_coupling": 2.33, "electron_polaron_binding_meV": 137, "electron_polaron_mass_m_e": 1.1, "hole_frohlich_coupling": 3.88, "hole_polaron_binding_meV": 237, "hole_polaron_mass_m_e": 5.3, "mean_longitudinal_polar_phonon_meV": 57}, "structure": {"cell": {"a": 7.518, "b": 10.638, "c": 7.605}, "sites": [["Y", "4a", 0, 0, 0], ["Y", "8g", 0.2339, 0.2644, 0.25], ["Bi", "4b", 0, 0.5, 0], ["O", "4c", 0, 0.1372, 0.25], ["O", "4c", 0, 0.4169, 0.25], ["O", "4c", 0, 0.8689, 0.25], ["O", "16h", 0.2073, 0.3736, 0.53]], "relaxed_in": "r²SCAN", "starting_structure": "a calculated one from the Alexandria database"}, "ground_state": {"method": "r²SCAN", "program": "dft", "energy_above_hull_meV_per_atom": 11, "magnetic_order": "none"}, "notes_on_the_results": {"notes": ["ε∞ is 4.47 and ε₀ is 21.4, and 1/ε∞ − 1/ε₀, as a mean over directions, is 0.177. The longitudinal polar modes that screen most lie between 27 and 84 meV. One mean stands for them only roughly.", "Electrons, at Γ: the conductivity mass is 0.72, and α uses ⟨√m⟩² = 0.69. Summed over the polar modes, α is 2.33, and with a mean phonon of 57 meV the length √(ħ/2mω) is 9.9 Å. The polaron is bound by 137 meV, and its mass is 1.1.", "Holes, at the zone-boundary point k = (0, 1, 0): the conductivity mass is 1.8, and α uses ⟨√m⟩² = 1.9. Summed over the polar modes, α is 3.88, and with a mean phonon of 58 meV the length √(ħ/2mω) is 5.8 Å. The polaron is bound by 237 meV, and its mass is 5.3. With the band's anisotropy, the coupling adds to the polaron's mass, to first order, as α = 4.79 would in a round band. By direction and band, the masses run from about 0.78 to 3.6 or more, so one mass stands for them only roughly. So heavy a carrier, with so short a length, may really be a small polaron, which this model doesn't describe.", "Each band within 0.12 eV of an edge is calculated out to 0.4 Å⁻¹ from it, and interpolated smoothly between the calculated directions. The conductivity mass is from the carriers' mean squared speed in those bands, by Boltzmann's weights. Their kT is set to two fifths of the phonons' energy, so that a parabolic band's current would be carried at that energy.", "For the coupling and the range of masses, a band is taken as a parabola in each direction, which understates α and the polaron's mass where it flattens further out. Where it doesn't reach the phonons' energy, the parabola is fitted where it comes nearest to that, and is rough. In the coupling, a split-off band counts by its Boltzmann factor at 300 K, or is left out if it's over 0.04 eV away and flat in some direction. A polaron's mass is the conductivity mass times the factor that Feynman's whole solution gives for the ellipsoid that best fits its band.", "The remaining notes are on the crystal's structure and ground state.", "The crystal lies 11 meV per atom above another structure of this formula, one built by analogy with a form of Tb₃SbO₇, in space group P-1."]}, "run_times": {"this_property": ["r²SCAN DFPT Γ-point phonons, permittivity and Born charges with their ground state (22 atoms, 48 k-points, further k-points of its own for the field's response): 76 s on 16 vCPUs (AMD EPYC).", "r²SCAN single point with band energies, 2 runs (22 atoms, 36 k-points, bands at 56 k-points): 9 to 10 s each on 16 vCPUs (AMD EPYC).", "Together these used 25 vCPU-minutes."]}}